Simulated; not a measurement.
{"formula": "TlCeHgSe3", "space_group": "Cmcm", "property": "orbital make-up of the electronic states", "method": {"name": "r²SCAN+rVV10, with Löwdin's projections of the states", "program": "our DFT code", "known_error": "In our tests on 61 crystals, our DFT code and VASP agreed within 0.05 eV on a centre and 1 point on a share nine times in ten, but another choice of orbitals often changes a share by 10 to 60% of itself, and typically moves a centre by 0.1 eV, or by 0.3 for an early metal's d and 0.7 for a metal's p."}, "notes": ["Our DFT code projects the states on free atoms' orbitals, made orthogonal by Löwdin's method, and our own script averages over energy, so counts and shares are approximate.", "A shell's centre is the mean energy of the middle 80% of its filled states, over all its element's atoms, and its marks are the means around their 10% and 90% points. Its count includes its share of the bonds, so a formally empty shell has one too.", "Energies are from the valence-band top, and states are counted down to −12 eV, or −17 for Tl 6s, Tl 6p, Ce 5d, Hg 5d and Se 4p. A shell may have gaps between its marks, so its centre is a mean and needn't be a level. Weight in a distant band can pull a mark far out, and the centre too.", "The shares of the highest filled and the lowest empty state are means over any states that are degenerate with them. Those within 0.3 eV can differ, since a flatter band nearby can outweigh that state.", "The rest of the states lies in shells that aren't named, such as most elements' outer s, or in no orbital, as between the atoms. Most metals' empty p shells aren't projected on, so their neighbours' counts and shares take in part of that weight.", "The d shell of Ce is wide enough to take in part of the neighbours' states, so its weight in the filled states can be too high.", "The remaining notes are on the crystal's structure and ground state.", "r²SCAN leaves the 4f electron of trivalent Ce at the Fermi level, which can make an insulator a metal. A partly filled 4f shell has several states in r²SCAN, and a calculation can end in one that is up to 0.1 eV per atom above the lowest.", "Beside the open 4f shell of trivalent Ce, Eu or Yb, the gap in r²SCAN+rVV10 usually opens at the 4f levels, and was 4 to 8 times too narrow in our tests on five oxides.", "r²SCAN+rVV10 can choose the wrong magnetic order, or give one to a crystal that really has none."], "caution": "The crystal's structure or ground state is in some doubt; see the notes after the results.", "structure": {"cell": {"a": 4.34, "b": 14.189, "c": 11.272}, "sites": [["Tl", "4c", 0, 0.2515, 0.25], ["Ce", "4a", 0, 0, 0], ["Hg", "4c", 0, 0.5431, 0.25], ["Se", "4c", 0, 0.9235, 0.25], ["Se", "8f", 0, 0.3607, 0.5527]], "relaxed_in": "r²SCAN+rVV10", "starting_structure": "a calculated one from the Open Quantum Materials Database"}, "values": {"filled_shells": {"Tl 6s": {"electrons_per_atom": 1.9, "centre_eV": -5.33, "lower_mark_eV": -6.9, "upper_mark_eV": -2.0}, "Tl 6p": {"electrons_per_atom": 0.9, "centre_eV": null, "lower_mark_eV": null, "upper_mark_eV": -2.2}, "Ce 5d": {"electrons_per_atom": 1.8, "centre_eV": null, "lower_mark_eV": null, "upper_mark_eV": -2.1}, "Ce 4f": {"electrons_per_atom": 1.3, "centre_eV": -0.26, "lower_mark_eV": -2.0, "upper_mark_eV": 0.0}, "Hg 5d": {"electrons_per_atom": 9.9, "centre_eV": -7.85, "lower_mark_eV": -8.1, "upper_mark_eV": -7.0}, "Se 4p": {"electrons_per_atom": 4.6, "centre_eV": -2.79, "lower_mark_eV": -5.4, "upper_mark_eV": -1.6}}, "shares_within_0.3_eV_of_the_valence_band_top_percent": {"Ce 4f": 99}, "shares_within_0.3_eV_of_the_conduction_band_bottom_percent": {"Ce 4f": 23, "Se 4p": 22, "Tl 6p": 21, "Ce 5d": 3, "Tl 6s": 1, "the rest": 30}, "shares_of_the_highest_filled_state_percent": {"Ce 4f": 100}, "shares_of_the_lowest_empty_state_percent": {"Tl 6p": 26, "Se 4p": 22, "Ce 4f": 10, "Ce 5d": 2, "Tl 6s": 2, "the rest": 38}}, "ground_state": {"method": "r²SCAN+rVV10", "program": "our DFT code", "energy_above_hull_meV_per_atom": 18, "magnetic_order": "antiferromagnetic", "kind_of_order_is_decided_in_this_method": false}, "notes_on_the_results": {"notes": ["Part of Tl 6p lies far down, among the s bands, which pull its lower mark down to −13.3 eV, and can pull its centre too, which comes out at −4.95 eV, so neither is given as a value.", "Part of Ce 5d lies far down, among the s bands, which pull its lower mark down to −12.0 eV, and can pull its centre too, which comes out at −4.02 eV, so neither is given as a value.", "These states are calculated without spin–orbit coupling, which would split Ce 4f, Hg 5d, Se 4p and Tl 6p.", "The remaining notes are on the crystal's structure and ground state.", "The magnetic order is undecided, since the lowest states are too close to rank with confidence."]}, "run_times": {"this_property": ["Our DFT code, r²SCAN+rVV10 single point with density of states (12 atoms, 147 k-points, 980-point k-mesh for the density of states, spin-polarised): 3.8 min on 16 vCPUs (Intel Xeon)."]}}